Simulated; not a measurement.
{"formula": "RuPd3Al4", "space_group": "P4/mmm", "property": "optical response and colour of a metal", "method": {"name": "r²SCAN", "program": "dft", "known_error": "In our tests on 21 metals, its reflectance near 633 nm missed the measured one by 4 percentage points in the median, but by 19 to 28 in copper, TiN and AuAl₂, and in an earlier test by 38 in VN."}, "notes": ["The spectrum is that of independent particles, without local fields or spin–orbit coupling. The free electrons' damping isn't calculated, but taken as 0.1 eV. The transitions between bands are smeared by 0.1 eV, and their lifetimes, which would smooth peaks and dips, are left out.", "A reflectance is a flat surface's at normal incidence, and the colour is that of its mirror reflection in daylight. They and ε are means over polarisations. The film is free-standing and has that mean ε, and the sunlight is AM1.5G. The sphere is far smaller than the wavelength, and a value for a range is a mean over photon energy.", "The lowest plasmon is taken as the first energy at which ε₁ rises through zero with an ε₂ under 2, or under 5 if that zero is sharp. The strongest peak of energy loss can lie far higher. Over 8 eV ε₁ often grazes zero, so the plasmon can be many eV wide, and another zero could have counted. Its energy hasn't been tested against measurement."], "values": {"unscreened_plasma_energy_of_free_electrons_eV": 5.82, "least_unscreened_plasma_energy_over_polarisations_eV": 4.79, "polarisation_of_plasmon_and_onset": "across c", "lowest_plasmon_eV": 18.88, "interband_onset_eV": null, "reflectance_percent": {"450 nm": 33, "550 nm": 53, "633 nm": 59, "650 nm": 61}, "permittivity_at_633_nm": {"ε1": -6.2, "ε2": 9.9}, "interband_ε2": {"0.5 eV": 55, "0.75 eV": 30, "1 eV": 26, "1.25 eV": 22, "1.5 eV": 15, "2 eV": 9.3, "3 eV": 6.8, "5 eV": 5.7}, "plasmonic_quality_−ε1/ε2_at_633_nm": 0.63, "colour_CIELAB": {"L*": 77, "a*": -4, "b*": 19, "C*": 19}, "sunlight_absorbed_by_an_opaque_piece_percent": 37, "daylight_through_a_10_nm_film_percent": 41, "width_of_hyperbolic_range_eV": 0.0, "absorption_of_a_small_sphere_in_water_um2_per_um3": {"400 to 700 nm": 28, "700 to 1350 nm": 5.6}, "mean_interband_ε2_from_800_to_2500_nm": 28}, "structure": {"cell": {"a": 3.024, "c": 12.196}, "sites": [["Ru", "1a", 0, 0, 0], ["Pd", "1b", 0, 0, 0.5], ["Pd", "2g", 0, 0, 0.2468], ["Al", "2h", 0.5, 0.5, 0.1144], ["Al", "2h", 0.5, 0.5, 0.3733]], "relaxed_in": "r²SCAN", "starting_structure": "a calculated one from the Alexandria database"}, "ground_state": {"method": "r²SCAN", "program": "dft", "energy_above_hull_meV_per_atom": 30, "magnetic_order": "none"}, "notes_on_the_results": {"notes": ["The free electrons' plasma energy is 5.82 eV (6.3 across c and 4.8 along c). The plasmon is given for light polarised across c, where the crystal conducts best. That polarisation's ε₁ first rises through zero at 2.71 eV, but with an ε₂ of 5.7 that is too damped to count as a plasmon. The lowest zero that is sharp, or has little loss, is the plasmon at 18.88 eV.", "Up to 8 eV, the mean ε₂ of the transitions between bands has local peaks of 9.0 at 3.8 eV and 7.6 at 5.7 eV. For light polarised across c, the ε₂ of the transitions between bands is already over 1 at 0.3 eV, the lowest energy that is looked at, so no onset is given. A clear window, in which it stays under 1 just above the plasmon, is looked for only where the plasmon lies under 5 eV.", "At 633 nm, depending on the polarisation, it reflects 57% across c and 62% along c, a contrast of 5 points.", "Between 0.5 and 5 eV, a small sphere of it in water absorbs with its most prominent peak at 2.56 eV, where its cross-section for each volume is 41 μm² per μm³ and ε is −1.9 + 6.1i for the polarisation that absorbs most. By 5 eV that cross-section has risen further, to 55. The sphere's plasmon needs ε₁ near −3.5 and a small ε₂.", "From 4.81 eV to 5.00 eV, ε₁ is negative for one polarisation and positive for another, and that is the widest of several such stretches. But to count as hyperbolic it has to be larger in size than ε₂ in both, and no such range is 0.05 eV wide. Within that stretch it comes nearest at 4.92 eV, where ε is 1.7 + 5.8i across c and −0.39 + 6.5i along c."]}, "run_times": {"this_property": ["r²SCAN single point with independent-particle optics (8 atoms, 512 k-points, 128-point k-mesh for the optics, 99 bands, k·p interpolation between the k-points): 65 s on 4 vCPUs (AMD EPYC)."]}}